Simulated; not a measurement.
{"property": "core-level binding energies and their shifts (XPS)", "surface": "bare cubic TaN(100), distorted", "species": "MoF6 (molybdenum hexafluoride), adsorbed whole. 4 of its F are each bonded to 1 Ta of the surface; its Mo is bonded to 1 N of the surface.", "structure_from": "r²SCAN+rVV10 in our DFT code relaxed it, after a search with a learned potential. It's a structure in which the adsorbate stays whole, but probably not the lowest.", "series": ["Core levels after adsorption of compounds of Mo on bare cubic TaN(100), distorted, changing the ligands", "Core levels after adsorption of the compounds MF6 on bare cubic TaN(100), distorted, changing the central atom M", "Core levels after adsorption of MoF6 on the bare (100) faces of cubic nitrides and carbides, changing the compound"], "slab": "The slab was cut from the bulk crystal, with 3 atomic layers. The lowest is held at the bulk's places. The best arrangements from annealing with the learned potential PET-MAD-S were at most 0.01 eV lower in DFT. Here its cell has 48 Ta, 48 N, Mo and 6 F in all, on 1.54 nm², which makes 0.65 of the added species per nm². Real cubic TaN has vacancies. This perfect, thin slab distorts, which lifts one top N in four and lowers the energy by about 0.17 eV for each top Ta. That pattern is this cell's, not a measured one, and an adsorbate can change it. The clean face is metastable, as a rearranged form of a slab of 64 atoms lies about 0.9 eV lower in r²SCAN+rVV10.", "definition": "A binding energy is the energy that takes one electron out of that atom's core shell, with the other electrons relaxed and the nuclei held, as in the main line of an X-ray photoelectron spectrum (XPS). It counts from the Fermi level. For a shift from a gas, the clean face's work function is added. A shift is this line less the other, so that a positive one is a higher binding energy. Its initial-state part is the change in the depth of the shell's Kohn–Sham level without a hole, and its final-state part is the rest, which is negative where the hole is better screened. Satellites, multiplets and vibrations are left out.", "method": "Plane-wave PAW DFT in VASP 6.6.1, in r²SCAN, RPBE and PBEsol, all on that one structure, with a cutoff of 450 eV, real-space projectors, Gaussian smearing of 0.15 eV, a Γ-centred 3×3 mesh, and the Coulomb kernel cut off across the vacuum. The PAW files are Ta_pv, N_GW, Mo_sv and F. Each energy is the difference of two self-consistent total energies, with and without the hole (ΔSCF). The hole is spherical and has no spin, and the rest of the core is frozen. The runs have no spin. The electron goes to the Fermi level. Our own classical correction, for a charge and its mirror image with the calculated dipole, takes out the repulsion of the hole's periodic images. Charges are Bader's, from critic2, and count the hole's own. They're only a rough guide to a shift, since a hole makes its atom's basin swell, and the border between two atoms of one element moves easily. So a species' gain of Bader electrons overstates what the hole draws from the slab, most of all where its atom is bonded to the surface. A bond here is a distance within about 0.4 Å of the sum of two covalent radii.", "scale": "The calculation gives only differences, so each functional is made to match one measured line of each element, which no shift depends on: Mo 3d5/2 at 227.9 eV from the Fermi level in molybdenum (as given by the X-Ray Data Booklet); F 1s at 694.31 eV in HF gas (as given by Beach, 1985); Ta 4f7/2 at 21.6 eV from the Fermi level in tantalum (as given by the X-Ray Data Booklet); N 1s at 405.52 eV in NH3 gas (as given by Jana and Herbert, 2023).", "known_errors": "Our lab check was on faces of metals, clean and with atoms or small molecules. r²SCAN missed 19 measured shifts of the substrate's own top atoms by 0.07 eV on average, or 20% of their mean size (RPBE by 0.06 eV and PBEsol by 0.06 eV), and by 0.1 at most, and had the right sign in 15 of the 15 of 0.2 eV or more. It missed 34 binding energies by 0.20 eV on average, or 0.05% (RPBE by 0.26 eV and PBEsol by 0.27 eV), and by 0.7 at most. In a change of those from one species or surface to another it missed by 0.29 eV, or 23% of the changes' mean size. That met our own marks. It had no case like this one, with such a species on this sort of substrate, so these values' errors may be larger. A transition metal's own line in a compound is less sure: r²SCAN missed 6 measured shifts of Ti, Cr, Fe and Co between gases by 0.45 eV on average, or 18% (HSE06 by 0.30 eV). The scale of Mo and Ta is set in a metallic crystal, and carries over to other materials less well. On such scales r²SCAN's binding energies of gases were off from measurements by -0.1 to +0.1 eV for Sn, -1.2 to -0.3 eV for Ti, -1.1 to -0.3 eV for Cr, +0.3 to +0.4 eV for Fe and +0.2 to +0.9 eV for Co (at most 0.3%), and no other element was tested. A distance between such a line and another element's has that error too, and shifts between like compounds should be surer. On the molecules by which we chose the PAW files, r²SCAN's shifts differed on average from those of all-electron PySCF, whose whole core relaxes, by 0.17 eV for Mo (3%; 4 molecules; 0.04 eV in the final-state part alone), 0.03 eV for F (3%; 8 molecules; 0.01 eV in the final-state part alone), 0.19 eV for Ta (6%; 3 molecules; 0.07 eV in the final-state part alone) and 0.04 eV for N (1%; 8 molecules; 0.02 eV in the final-state part alone). In tests on Al, Cu or Ru, a line moved by 0.02 eV on average and 0.07 at most with the holes twice as far apart, at the same coverage (6 holes, in PBEsol); by 0.01 eV on average and 0.02 at most with a finer k-mesh (6 holes, in PBEsol); by 0.04 eV on average and 0.14 at most with a cutoff of 600 eV and exact projectors (6 holes, in r²SCAN). At the top of a tall species the holes' distance moved one by 0.11 eV. No thicker slab of a metal was tested. No shift of a surface species from a free molecule was checked against measurements, and such a one also has the error of the face's vacuum level. The lines are for this coverage, and include the field of the species in the other cells. In three PBEsol tests outside metals, a quarter of the coverage moved a line by 0.14 to 0.37 eV, or 14 to 27% of the species' change to the vacuum level. A line also depends on its structure: bonds 0.02 Å shorter moved one molecule's Hf 4f by 0.22 eV.", "substrate": {"about": "Its own lines are of a hole in a supercell of 128 atoms of the bulk crystal, at the slab's calculated lattice. The scales' crystals have lattices of their own, so even a pure metal's line can differ a little from the one that sets its scale.", "doubt": "Ta's levels in the clean slab's middle lie 0.8 eV higher than the bulk's, from the Fermi level in r²SCAN. So the slab is probably too thin, or too distorted, and its lines and shifts may be off by as much.", "binding_energy_eV": {"Ta 4f7/2": {"r²SCAN": 24.02, "RPBE": 23.92, "PBEsol": 23.89}, "N 1s": {"r²SCAN": 398.42, "RPBE": 398.45, "PBEsol": 398.64}}, "clean_face's_work_function_eV": {"r²SCAN": 3.28, "RPBE": 3.18, "PBEsol": 3.49}, "work_function_with_the_species_in_r²SCAN_eV": 4.75}, "lines": [{"line": "Mo 3d5/2", "atom": "Mo1", "which_is": "Mo in MoF6, bonded to 6 F, and to N of the surface", "atoms_like_it_with_itself": 1, "bond_lengths_ang": {"F": [1.91, 1.91, 2.1, 2.1, 2.14, 2.14], "surface N": [2.19]}, "height_over_the_clean_face's_outermost_heavy_atom_ang": 1.5, "binding_energy_eV": {"r²SCAN": 230.09, "RPBE": 229.95, "PBEsol": 229.97}, "shifts": [{"from": "free MoF6's Mo bonded to 6 F", "eV": {"r²SCAN": -10.3, "RPBE": -9.79, "PBEsol": -9.46}, "initial-state_part_in_r²SCAN_eV": -6.01, "final-state_part_in_r²SCAN_eV": -4.29}], "in_r²SCAN": {"bader_charge_without_and_with_the_hole_e": [2.13, 1.79], "species'_gain_of_bader_electrons_with_the_hole": 1.17, "correction_for_the_hole's_images_already_included_eV": 0.0}}, {"line": "F 1s", "atom": "F2", "which_is": "F in MoF6, bonded to Mo, and to Ta of the surface", "atoms_like_it_with_itself": 4, "bond_lengths_ang": {"Mo": [2.1], "surface Ta": [2.06]}, "height_over_the_clean_face's_outermost_heavy_atom_ang": 1.4, "binding_energy_eV": {"r²SCAN": 684.82, "RPBE": 684.78, "PBEsol": 684.88}, "shifts": [{"from": "free MoF6's F bonded to Mo", "eV": {"r²SCAN": -5.05, "RPBE": -4.92, "PBEsol": -4.72}, "initial-state_part_in_r²SCAN_eV": -2.62, "final-state_part_in_r²SCAN_eV": -2.43}], "in_r²SCAN": {"bader_charge_without_and_with_the_hole_e": [-0.67, -0.02], "species'_gain_of_bader_electrons_with_the_hole": 0.55, "correction_for_the_hole's_images_already_included_eV": -0.01}}, {"line": "F 1s", "atom": "F3", "which_is": "F in MoF6, bonded to Mo", "atoms_like_it_with_itself": 1, "bond_lengths_ang": {"Mo": [1.91]}, "height_over_the_clean_face's_outermost_heavy_atom_ang": 3.4, "binding_energy_eV": {"r²SCAN": 682.73, "RPBE": 682.85, "PBEsol": 682.92}, "shifts": [{"from": "free MoF6's F bonded to Mo", "eV": {"r²SCAN": -7.13, "RPBE": -6.85, "PBEsol": -6.69}, "initial-state_part_in_r²SCAN_eV": -4.81, "final-state_part_in_r²SCAN_eV": -2.32}], "in_r²SCAN": {"bader_charge_without_and_with_the_hole_e": [-0.63, 0.02], "species'_gain_of_bader_electrons_with_the_hole": 0.76, "correction_for_the_hole's_images_already_included_eV": -0.09}}, {"line": "F 1s", "atom": "F4", "which_is": "F in MoF6, bonded to Mo", "atoms_like_it_with_itself": 1, "bond_lengths_ang": {"Mo": [1.91]}, "height_over_the_clean_face's_outermost_heavy_atom_ang": 2.1, "binding_energy_eV": {"r²SCAN": 683.39, "RPBE": 683.42, "PBEsol": 683.51}, "shifts": [{"from": "free MoF6's F bonded to Mo", "eV": {"r²SCAN": -6.47, "RPBE": -6.28, "PBEsol": -6.1}, "initial-state_part_in_r²SCAN_eV": -4.04, "final-state_part_in_r²SCAN_eV": -2.43}], "in_r²SCAN": {"bader_charge_without_and_with_the_hole_e": [-0.62, 0.0], "species'_gain_of_bader_electrons_with_the_hole": 0.65, "correction_for_the_hole's_images_already_included_eV": -0.02}}, {"line": "Ta 4f7/2", "atom": "Ta5", "which_is": "surface Ta bonded to 5 N, and to F of the species", "atoms_like_it_with_itself": 4, "bond_lengths_ang": {"N": [2.17, 2.18, 2.2, 2.24, 2.31], "species F": [2.06]}, "height_over_the_clean_face's_outermost_heavy_atom_ang": -0.6, "binding_energy_eV": {"r²SCAN": 24.14, "RPBE": 23.97, "PBEsol": 23.93}, "shifts": [{"from": "the substrate's own line", "eV": {"r²SCAN": 0.12, "RPBE": 0.06, "PBEsol": 0.04}, "initial-state_part_in_r²SCAN_eV": -0.04, "final-state_part_in_r²SCAN_eV": 0.16}], "in_r²SCAN": {"bader_charge_without_and_with_the_hole_e": [2.01, 1.52], "range_of_the_like_atoms'_initial-state_shifts_from_this_one_eV": [0.0, 0.07], "correction_for_the_hole's_images_already_included_eV": 0.0}}, {"line": "N 1s", "atom": "N6", "which_is": "surface N bonded to 5 Ta, and to Mo of the species", "atoms_like_it_with_itself": 1, "bond_lengths_ang": {"Ta": [2.19, 2.26, 2.26, 2.31, 2.31], "species Mo": [2.19]}, "height_over_the_clean_face's_outermost_heavy_atom_ang": -0.6, "binding_energy_eV": {"r²SCAN": 397.65, "RPBE": 397.73, "PBEsol": 397.95}, "shifts": [{"from": "the substrate's own line", "eV": {"r²SCAN": -0.78, "RPBE": -0.72, "PBEsol": -0.69}, "initial-state_part_in_r²SCAN_eV": -0.8, "final-state_part_in_r²SCAN_eV": 0.02}], "in_r²SCAN": {"bader_charge_without_and_with_the_hole_e": [-1.71, -1.43], "correction_for_the_hole's_images_already_included_eV": 0.0}}], "agreement_of_the_functionals": {"shifts_whose_sign_they_agree_on": 5, "shifts_whose_sign_they_disagree_on": 0, "other_shifts_within_0.1_eV_of_zero_in_one_or_more": 1, "their_mean_span": "0.36 eV, or 7% of the shifts' mean size"}, "clean_face's_top_atoms'_binding_energies_in_r²SCAN_eV": ["N bonded to 5 Ta, 0.0 Å deep: 397.65", "Ta bonded to 5 N, 0.7 Å deep: 23.85", "N bonded to 5 Ta, 0.6 Å deep: 397.33"], "structure": {"about": "In Å, with z along the outward normal. The atoms with lines are numbered, and the rest of the species and the slab's nearest atoms follow.", "cell_ang": [[12.409, 0.0, 0.0], [0.0, 12.409, 0.0], [0.0, 0.0, 19.0]], "atoms": ["Mo1 0.00 0.00 0.00", "F2 -0.73 -1.96 -0.04", "F3 0.37 0.00 1.88", "F4 -1.81 0.00 0.62", "Ta5 2.16 -1.66 -2.10", "N6 0.55 0.00 -2.12", "F 1.69 1.31 -0.13", "F -0.73 1.96 -0.04", "F 1.69 -1.30 -0.13", "Ta -1.13 -1.50 -2.01", "Ta -1.13 1.50 -2.01", "Ta 2.16 1.66 -2.10", "N 3.65 -3.15 -1.58", "N 2.04 -1.38 -4.26", "Ta 0.32 0.00 -4.29", "N 3.60 0.00 -1.94", "N 0.49 -3.15 -2.12", "N 0.49 3.15 -2.12", "N -2.76 0.00 -1.97", "Ta 3.47 -3.10 -4.17", "N -2.61 3.14 -1.87", "N -2.61 9.27 -1.87", "Ta 5.04 -1.62 -2.20", "Ta 2.15 -4.55 -2.18", "N 2.04 1.38 -4.26", "Ta 0.63 -3.07 -4.29", "N 3.66 3.15 -1.58", "Ta 3.73 0.00 -4.21", "N -1.08 -1.71 -4.23", "N -1.08 1.71 -4.23", "Ta -1.20 4.77 -2.18", "Ta -1.20 7.64 -2.18"]}, "run_times": ["the ground state of a slab in VASP, in PBEsol and then RPBE and then r²SCAN (103 atoms): 2,360 s on 16 vCPUs (Intel Xeon).", "a core hole of a slab in VASP, in PBEsol and then RPBE and then r²SCAN, 6 runs (103 atoms): 1,943 to 10,365 s each on 16 vCPUs (AMD EPYC, Intel Xeon)."]}